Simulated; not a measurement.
{"formula": "ErZn11Al", "space_group": "C2/m", "property": "vacancy", "of": {"defect": "Al vacancy", "charge": 0}, "method": {"name": "r²SCAN supercell, relaxed in a fixed cell", "program": "our DFT code", "known_error": "In 25 pure metals the vacancy's energy was 0.3 eV from the measured one on average and up to 1.1 eV off; no alloy or metallic compound was checked, and of magnetic compounds only two oxides, whose O vacancies were 0.3 and 0.9 eV too high."}, "notes": ["It is in a supercell of 52 atoms that repeats every 10.1 Å.", "Its cell was run without spin, so no moment was looked for.", "The 4f electrons of Er are held in the core, so their moments are left out, and their number can't change beside a vacancy.", "The remaining notes are on the crystal's structure and ground state.", "Er is calculated as trivalent, with its 4f electrons held in the core, so their moment and levels are left out. Its PAW file is pslibrary's, regenerated with an added f projector that was set by agreement with VASP."], "caution": "Some of these results are doubtful; see the notes after them.", "values": {"formation_energy_with_its_atom_put_in_its_element_eV": 0.48, "the_same_with_no_atom_moved_eV": 0.89, "element_as": "fcc Al (space group Fm-3m)", "change_of_net_moment_without_4f_moments_muB": null}, "structure": {"cell": {"a": 5.204, "b": 12.3, "c": 6.672, "beta": 112.66}, "sites": [["Er", "2a", 0, 0, 0], ["Zn", "2d", 0, 0.5, 0.5], ["Zn", "4e", 0.25, 0.25, 0], ["Zn", "8j", 0.1052, 0.3907, 0.2155], ["Zn", "8j", 0.1776, 0.1777, 0.3529], ["Al", "2c", 0, 0, 0.5]], "relaxed_in": "r²SCAN", "starting_structure": "a calculated one from the Alexandria database"}, "ground_state": {"method": "r²SCAN", "program": "our DFT code", "energy_above_hull_meV_per_atom": 7, "magnetic_order_without_4f_moments": "none"}, "notes_on_the_results": {"notes": ["The energy with no atom moved is rough, since it adds the gain by relaxing as found on the relaxation's coarser k-points.", "Relaxing moves the nearest atoms: 10 Zn by 0.13 Å inwards on average.", "The final run's finer k-points raised the vacancy's energy by 0.24 eV, which is included. A learned potential (PET-OMat) gave DFT its first guess, and found no other low minimum by pushing the atoms around this vacancy.", "The crystal lies above a mixture that has elemental Al, so Al's chemical potential in it may be above the element's, which would raise the energy by as much."]}, "run_times": {"this_property": ["The learned potential PET-OMat, relaxations of a supercell with a vacancy (51 atoms, 1 defect position): 37 s on 16 vCPUs (AMD EPYC).", "Our DFT code, r²SCAN relaxation in a fixed cell, 2 runs (24 k-points, 4 steps): 30 s (52 atoms) and 31 s (51 atoms) on 16 vCPUs (Intel Xeon).", "Our DFT code, r²SCAN single point, 3 runs: from 33 s (51 atoms, 24 k-points) to 2.4 min (51 atoms, 192 k-points) on 16 vCPUs (Intel Xeon), summing to 3.6 min.", "Our DFT code, r²SCAN single point (13 atoms, 96 k-points): 18 s on 4 vCPUs (Intel Xeon).", "Together these used 85 vCPU-minutes.", "Its runs, timed or not, include those on the perfect crystal, but not any shared ones behind its element's energy."]}}